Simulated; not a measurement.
{"formula": "Ti3AsN2", "space_group": "P6_3/mmc", "property": "relaxed structure and formation energy", "method": {"name": "r²SCAN", "program": "dft", "known_error": "On compounds other than oxides and halides in our tests, it missed measured formation enthalpies by 0.06 eV per atom and volumes by 1.6% on average. Its competing phases and elements may have used any of our builds. Put on one zero, their energies agreed within 0.13 meV per atom in nine of ten, but about one magnetic run in fifty ended in another state."}, "notes": ["A learned potential took the relaxation's first steps, and DFT finished it. No distortion of lower symmetry was looked for, except any that an order of spins or orbitals brings, so the crystal may be unstable against one.", "The hull is built from a list of measured and predicted phases of these elements, in the same method. Most of those were relaxed by a learned potential and then loosely by DFT, which in a few left the potential's cell as it was.", "In our tests the cohesive energies of 22 transition metals missed by 0.4 eV per atom on average, and a compound carries its elements' errors in proportion.", "The states at the Fermi level are averaged over about 0.1 eV.", "A label such as Ti1 counts that element's sites, in the structure's order.", "The formation energy is relative to ω-Ti (lower in r²SCAN than its usual form), black As (not its usual form) and N₂ molecules.", "Our list of phases has no other structure of this formula, so none was compared."], "values": {"formation_energy_eV_per_atom": -1.549, "energy_above_hull_meV_per_atom": 99, "cohesive_energy_eV_per_atom": 5.97, "band_gap_eV": 0.0, "states_at_fermi_level_per_eV_per_atom": 0.59, "unenhanced_sommerfeld_coefficient_mJ_per_K2_per_mol_of_atoms": 1.39, "density_g_per_cm3": 5.85, "volume_Å3_per_atom": 11.66, "magnetic_order": "none", "dimensions_of_bonding": 3, "is_polar": false, "nearest_neighbours_Å": {"Ti–N": 2.09, "Ti–As": 2.6}, "neighbours": {"Ti1": "6 N at 2.17 Å and 12 Ti (6 at 2.90 and 6 at 3.12 Å) [TiN₆ octahedron]", "Ti2": "3 N at 2.09 Å, 3 As at 2.60 Å and 9 Ti (3 at 2.90 and 6 at 3.12 Å) [TiN₃As₃ octahedron, angles 74 to 97°]", "As": "6 Ti at 2.60 Å", "N": "6 Ti (3 at 2.09 and 3 at 2.17 Å)"}, "lowest_mixture_of_other_formulas": [{"formula": "TiN", "space_group": "Fm-3m", "share_of_atoms": 0.667, "formation_energy_eV_per_atom": -1.943, "structure_is_from": "the Materials Project"}, {"formula": "TiAs", "space_group": "P6_3/mmc", "share_of_atoms": 0.333, "formation_energy_eV_per_atom": -1.06, "structure_is_from": "the Materials Project"}], "energy_above_that_mixture_meV_per_atom": 99}, "structure": {"cell": {"a": 3.123, "c": 16.569}, "sites": [["Ti", "2a", 0, 0, 0], ["Ti", "4f", "1/3", "2/3", 0.137], ["As", "2b", 0, 0, 0.25], ["N", "4f", "1/3", "2/3", 0.5731]], "relaxed_in": "r²SCAN", "before_relaxation": {"source": "a calculated one from the Open Quantum Materials Database", "space_group": "P6_3/mmc", "cell": {"a": 3.12, "c": 16.687}, "sites": [["Ti", "2a", 0, 0, 0], ["Ti", "4f", "1/3", "2/3", 0.1365], ["As", "2b", 0, 0, 0.25], ["N", "4f", "1/3", "2/3", 0.5726]]}}, "notes_on_the_results": {"notes": ["Through its 6 N, Ti1 shares edges with 12 Ti, and corners with 6 Ti (Ti–N–Ti 177°). Through its 3 As and 3 N, Ti2 shares a face with 1 Ti, edges with 9 Ti, and corners with 9 Ti (Ti–N/As–Ti 139 to 177°).", "No lower state came from starting with parallel or opposed spins."]}, "run_times": {"relaxation_and_ground_state": ["The learned potential PET-MAD, first guess at the structure, which DFT may not use (12 atoms): 13 s on 4 vCPUs (AMD EPYC).", "r²SCAN single point, 10 runs (12 atoms): from 7 s (363 k-points, light settings) to 20 s (363 k-points, spin-polarised, light settings) on 4 vCPUs (AMD EPYC), summing to 2.2 min.", "r²SCAN single point, 2 runs (24 atoms, 216 k-points, spin-polarised, light settings): 16 to 26 s each on 16 vCPUs (AMD EPYC).", "r²SCAN relaxation (12 atoms, 432 k-points, 5 steps): 8 s on 16 vCPUs (AMD EPYC).", "r²SCAN single point with band energies (12 atoms, 507 k-points, bands at 153 k-points): 9 s on 16 vCPUs (AMD EPYC).", "Together these used 26 vCPU-minutes."]}}